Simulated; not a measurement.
{"formula": "Ag3PuCl2F6", "space_group": "C2/m", "property": "electric field gradients and quadrupole couplings", "method": {"name": "r²SCAN+U (U = 1 eV on Pu)", "program": "dft", "known_error": "In our tests on 74 crystals, none a known magnet or with a U, 83 quadrupole couplings lay typically 10% from the measured ones, but small ones can be far off, and in four salts with nearly degenerate d orbitals Fe's Mössbauer splittings were mostly 1.6 to 3 times too large."}, "notes": ["The gradients are for atoms at rest. Vzz is the tensor's principal value of largest size. A coupling is the size of eQVzz/h, for the isotope's tabulated quadrupole moment Q (Stone, IAEA, INDC(NDS)-0833, 2021). A site's number counts its element's sites in the structure's order.", "Spin–orbit coupling is left out, which can move the gradients at and beside Pu. In our tests it moved some heavy elements' by next to nothing, and Bi's in Bi₂Se₃ by over half.", "The gradients are those of the magnetic state, whose order, uneven filling of the orbitals or slight distortion can give a site a gradient or an asymmetry that the structure's symmetry forbids. Where it makes a site's atoms differ, the largest is given. An NQR line leaves out the hyperfine field of that order, which would split it.", "The remaining notes are on the crystal's structure and ground state.", "The ground state's two gaps alone don't show whether spin–orbit coupling has inverted the bands.", "r²SCAN+U can choose the wrong magnetic order, or give one to a crystal that really has none."], "caution": "Some of these results are doubtful; see the notes after them.", "values": {"sites": {"Ag1": {"Vzz_1e21_V_per_m2": -5.75, "asymmetry": 0.96}, "Ag2": {"Vzz_1e21_V_per_m2": -12.6, "asymmetry": 0.32}, "Pu": {"Vzz_1e21_V_per_m2": null}, "Cl": {"Vzz_1e21_V_per_m2": -9.69, "asymmetry": 0.74, "Vzz_axis": "at 80° to its shortest bond (to Ag)", "isotope": "35Cl", "quadrupole_coupling_size_MHz": 19.1, "highest_NQR_line_MHz": 10.4}, "F1": {"Vzz_1e21_V_per_m2": 6.44, "asymmetry": 0.03}, "F2": {"Vzz_1e21_V_per_m2": 7.57, "asymmetry": 0.29}}}, "structure": {"cell": {"a": 13.687, "b": 7.112, "c": 4.723, "beta": 91.61}, "sites": [["Ag", "2a", 0, 0, 0], ["Ag", "4f", 0.25, 0.25, 0.5], ["Pu", "2d", 0, 0.5, 0.5], ["Cl", "4i", 0.1768, 0, 0.2028], ["F", "4i", 0.3735, 0, 0.7313], ["F", "8j", 0.0614, 0.2863, 0.7484]], "relaxed_in": "r²SCAN+U (U = 1 eV on Pu)", "starting_structure": "a calculated one from the Alexandria database"}, "ground_state": {"method": "r²SCAN+U", "program": "dft", "energy_above_hull_meV_per_atom": 103, "magnetic_order": "ferromagnetic", "kind_of_order_is_decided_in_this_method": false}, "notes_on_the_results": {"notes": ["In 10²¹ V/m², Vzz comes out as +20.4 (asymmetry 0.57) at Pu. That isn't given as a value, since the f shell may be partly filled, and this calculation can't be relied on for which of its orbitals are filled.", "By Löwdin's projections, Cl's p orbital along the axis of Vzz holds 1.94 electrons, and the two across it 1.80 each on average. These counts move charge from anions to cations, so they compare only between sites with like neighbours, and to about 0.03 electron. In our tests an imbalance of under 0.2 electron followed the gradient poorly.", "At Ag1, Ag2, F1 and F2, a coarser mesh of k-points may change the gradient by up to a quarter, or by 0.04 × 10²¹ V/m² where it is small.", "Where the asymmetry is near 1, Vzz's sign and axis say little.", "The remaining notes are on the crystal's structure and ground state.", "The ground state's moments on plutonium are the spins alone, without the orbital moments that spin–orbit coupling brings. The real moments on plutonium, and their order, may be quite different, or they may vanish.", "The magnetic order is undecided, since the lowest states are too close to rank with confidence.", "The electrons with a U may settle in several states, and this is the lowest that a search found in this cell.", "The crystal comes out as a metal with its U, which suits insulators: a U favours moments, and an order of charges or orbitals that would open a gap can be missed."]}, "run_times": {"this_property": ["r²SCAN+U single point with electric field gradients, 2 runs (12 atoms, spin-polarised): 45 s (384 k-points) and 2.5 min (840 k-points) on 16 vCPUs.", "r²SCAN+U single point (12 atoms, 384 k-points, spin-polarised): 90 s on 16 vCPUs (Intel Xeon).", "Together these used 76 vCPU-minutes."]}}